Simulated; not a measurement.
{"formula": "SrF2", "space_group": "Fm-3m", "property": "the electronic and static permittivities, Born charges and optical vibrations at Γ", "method": {"name": "the dielectric response, starting from the crystal as relaxed in HSE06", "program": "our DFT code", "run_in": "HSE06", "as_run": ["Our DFT code calculated the response to a field and the vibrations at Γ by perturbation theory in HSE06, for the relaxed crystal."], "by_quantity": ["birefringence: HSE06, of the electrons alone, at long wavelengths; in size", "refractive index: HSE06, of the electrons alone, at long wavelengths"], "in_general": "Perturbation theory gives the electronic permittivity and, except in most magnets, the Born charges. Where it can't take the ground state's functional, another stands in. Harmonic vibrations give the ions' part. Against measurements, r²SCAN's electronic permittivity was typically 5% off (HSE06's 2%), at worst 31% high or 66% low, and the top frequency 3%. Across 120 crystals, r²SCAN's static permittivity was typically 4% off below 20, and 21% above. Our DFT code gives the electrons' response and force constants. A repeat uses VASP. Our own scripts take slopes where runs give only forces or Berry phases, impose symmetry and sum rules, find the modes, and apply Gonze and Lee's formulas."}, "notes": ["Our DFT code calculated the response to a field and the vibrations at Γ by perturbation theory in HSE06, for the relaxed crystal."], "values": {"electronic_permittivity": 2.09, "static_permittivity": 7.2, "refractive_index": 1.446, "birefringence": 0, "lowest_optical_vibration_at_Γ_in_cm⁻¹": 206, "highest_vibration_at_Γ_without_the_longitudinal_shift_in_cm⁻¹": 280, "highest_vibration_at_Γ_with_the_longitudinal_shift_in_cm⁻¹": 382}, "structure": {"cell": {"a": 5.811}, "sites": [["Sr", "4a", 0, 0, 0], ["F", "8c", 0.25, 0.25, 0.25]], "relaxed_in": "HSE06", "starting_structure": "a measured one from the Crystallography Open Database"}, "notes_on_the_results": {"notes": ["Electronic permittivity ε∞, with the ions held: 2.09. Well below the gap and above the vibrations, the mean gives a refractive index of 1.446.", "Born charges in e, as means over directions: Sr +2.39, F −1.20.", "Static permittivity, with the ions free and the cell held: 7.17. The ions' part comes from the vibration at 206 cm⁻¹, whose kinetic energy is 70% F and 30% Sr.", "Optical vibrations at Γ, without the longitudinal shift, in cm⁻¹: 206* (×3), 280 (×3). Those marked * are infrared-active. The lowest one's kinetic energy is 70% F and 30% Sr, and the highest one's 100% F. With the field that a long polar wave brings, the highest frequency in any direction is 382 cm⁻¹, and that vibration's kinetic energy is 70% F and 30% Sr."]}, "run_times": {"this_calculation": ["Our DFT code, HSE06 DFPT Γ-point phonons with their ground state (3 atoms, 6×6×6 k-mesh): 19 s on 16 vCPUs (Intel Xeon).", "Our DFT code, HSE06 single point (3 atoms, 4×4×4 k-mesh): 2 s on 16 vCPUs (Intel Xeon).", "Our DFT code, HSE06 DFPT permittivity and Born charges with their ground state (3 atoms, 4×4×4 k-mesh): 4 s on 16 vCPUs (Intel Xeon).", "Together these used 6.7 vCPU-minutes."]}}